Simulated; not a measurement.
{"formula": "Ti4WAl3", "space_group": "P4/mmm", "property": "orbital make-up of the electronic states", "method": {"name": "r²SCAN, with Löwdin's projections of the states", "program": "our DFT code", "known_error": "In our tests on 61 crystals, our DFT code and VASP agreed within 0.05 eV on a centre and 1 point on a share nine times in ten, but another choice of orbitals often changes a share by 10 to 60% of itself, and typically moves a centre by 0.1 eV, or by 0.3 for an early metal's d and 0.7 for a metal's p."}, "notes": ["Our DFT code projects the states on free atoms' orbitals, made orthogonal by Löwdin's method, and our own script averages over energy, so counts and shares are approximate.", "A shell's centre is the mean energy of the middle 80% of its filled states, over all its element's atoms, and its marks are the means around their 10% and 90% points. Its count includes its share of the bonds, so a formally empty shell has one too.", "Energies are from the Fermi level, and states are counted down to −17 eV. A shell may have gaps between its marks, so its centre is a mean and needn't be a level. Weight in a distant band can pull a mark far out, and the centre too.", "Densities of states are of both spins, and are converged to about 5%, except beside narrow peaks and in dips. Those at the Fermi level are averaged over about 0.1 eV, so beside a steep edge they take in its tail.", "The rest of the states lies in shells that aren't named, such as most elements' outer s, or in no orbital, as between the atoms. Most metals' empty p shells aren't projected on, so their neighbours' counts and shares take in part of that weight.", "These states are calculated without spin–orbit coupling, which would split W 5d."], "caution": "The crystal's structure or ground state is in some doubt; see the notes after the results.", "structure": {"cell": {"a": 4.509, "c": 6.273}, "sites": [["Ti", "4i", 0, 0.5, 0.2456], ["W", "1a", 0, 0, 0], ["Al", "1b", 0, 0, 0.5], ["Al", "1c", 0.5, 0.5, 0], ["Al", "1d", 0.5, 0.5, 0.5]], "relaxed_in": "r²SCAN", "starting_structure": "a calculated one from the Alexandria database"}, "values": {"filled_shells": {"Ti 3d": {"electrons_per_atom": 3.0, "centre_eV": -1.93, "lower_mark_eV": -4.3, "upper_mark_eV": -0.4}, "W 5d": {"electrons_per_atom": 5.2, "centre_eV": -2.12, "lower_mark_eV": -3.9, "upper_mark_eV": -1.2}, "Al 3p": {"electrons_per_atom": 2.5, "centre_eV": -3.14, "lower_mark_eV": -6.2, "upper_mark_eV": -1.3}}, "states_at_the_fermi_level_per_eV_per_atom": 0.82, "mean_states_per_eV_per_atom_in_ranges_from_the_fermi_level": {"−1.5 to 0 eV": 0.6, "−0.3 to 0 eV": 0.48, "0 to 0.3 eV": 1.21, "0 to 1.5 eV": 1.23}, "shares_at_the_fermi_level_percent": {"Ti 3d": 82, "Al 3p": 6, "W 5d": 5, "the rest": 8}, "states_at_the_fermi_level_per_eV_per_atom_of_its_element": {"Ti 3d": 1.34, "W 5d": 0.31, "Al 3p": 0.13}}, "ground_state": {"method": "r²SCAN", "program": "our DFT code", "energy_above_hull_meV_per_atom": 35, "magnetic_order": "ferromagnetic", "kind_of_order_is_decided_in_this_method": false}, "notes_on_the_results": {"notes": ["Within 1.5 eV of the Fermi level the density of states, per eV and atom and averaged over about 0.1 eV, is highest (1.80) at the lower end of that range. Within 1.5 eV of the Fermi level it is lowest (0.30) at −0.30 eV.", "The remaining notes are on the crystal's structure and ground state.", "The crystal's relaxation moved far from the starting structure.", "The crystal's relaxation began in space group Pmma with 16 atoms in the primitive cell, and ended within 0.03 Å of the higher symmetry of space group P4/mmm.", "The magnetic order is undecided, since the lowest states are too close to rank with confidence. DFT often gives a metal weak moments that the real one lacks, so this one's may not be real."]}, "run_times": {"this_property": ["Our DFT code, r²SCAN single point with density of states (16 atoms, 192 k-points, 1,320-point k-mesh for the density of states, spin-polarised): 1.7 min on 16 vCPUs (AMD EPYC)."]}}